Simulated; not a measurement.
{"formula": "Sr2Ag3ZnSn4", "space_group": "P-4m2", "property": "optical response and colour of a metal", "method": {"name": "r²SCAN", "program": "dft", "known_error": "In our tests on 21 metals, its reflectance near 633 nm missed the measured one by 4 percentage points in the median, but by 19 to 28 in copper, TiN and AuAl₂, and in an earlier test by 38 in VN."}, "notes": ["The spectrum is that of independent particles, without local fields or spin–orbit coupling. The free electrons' damping isn't calculated, but taken as 0.1 eV. The transitions between bands are smeared by 0.1 eV, and their lifetimes, which would smooth peaks and dips, are left out.", "A reflectance is a flat surface's at normal incidence, and the colour is that of its mirror reflection in daylight. They and ε are means over polarisations. The film is free-standing and has that mean ε, and the sunlight is AM1.5G. The sphere is far smaller than the wavelength, and a value for a range is a mean over photon energy. The dip is the lowest clear local minimum from 390 to 750 nm, and its place is only rough.", "r²SCAN puts the filled d bands of Ag too high, so any transitions from them begin too low, in a true metal by some tenths of an eV.", "The lowest plasmon is taken as the first energy at which ε₁ rises through zero with an ε₂ under 2, or under 5 if that zero is sharp. The strongest peak of energy loss can lie far higher. Over 8 eV ε₁ often grazes zero, so the plasmon can be many eV wide, and another zero could have counted. Its energy hasn't been tested against measurement."], "values": {"unscreened_plasma_energy_of_free_electrons_eV": 4.73, "least_unscreened_plasma_energy_over_polarisations_eV": 3.43, "polarisation_of_plasmon_and_onset": "across c", "lowest_plasmon_eV": 11.75, "interband_onset_eV": null, "reflectance_percent": {"450 nm": 50, "550 nm": 47, "633 nm": 43, "650 nm": 45}, "permittivity_at_633_nm": {"ε1": 2.5, "ε2": 10}, "dip_in_reflectance": {"wavelength_nm": 610, "reflectance_percent": 42}, "interband_ε2": {"0.5 eV": 65, "0.75 eV": 29, "1 eV": 19, "1.25 eV": 17, "1.5 eV": 10, "2 eV": 11, "3 eV": 13, "5 eV": 4.6}, "colour_CIELAB": {"L*": 74, "a*": -4, "b*": -4, "C*": 5}, "sunlight_absorbed_by_an_opaque_piece_percent": 41, "daylight_through_a_10_nm_film_percent": 30, "width_of_hyperbolic_range_eV": 0.0, "absorption_of_a_small_sphere_in_water_um2_per_um3": {"400 to 700 nm": 18, "700 to 1350 nm": 8.3}, "mean_interband_ε2_from_800_to_2500_nm": 24}, "structure": {"cell": {"a": 4.592, "c": 11.932}, "sites": [["Sr", "2g", 0, 0.5, 0.2421], ["Ag", "1a", 0, 0, 0], ["Ag", "2g", 0, 0.5, 0.6428], ["Zn", "1b", 0.5, 0.5, 0], ["Sn", "1c", 0.5, 0.5, 0.5], ["Sn", "1d", 0, 0, 0.5], ["Sn", "2g", 0, 0.5, 0.8698]], "relaxed_in": "r²SCAN", "starting_structure": "a calculated one from the Alexandria database"}, "ground_state": {"method": "r²SCAN", "program": "dft", "energy_above_hull_meV_per_atom": 8, "magnetic_order": "none"}, "notes_on_the_results": {"notes": ["The free electrons' plasma energy is 4.73 eV (5.3 across c and 3.4 along c). The plasmon is given for light polarised across c, where the crystal conducts best. That polarisation's ε₁ first rises through zero at 2.01 eV, but with an ε₂ of 10 that is too damped to count as a plasmon. The lowest zero that is sharp, or has little loss, is the plasmon at 11.75 eV.", "Up to 8 eV, the mean ε₂ of the transitions between bands has a local peak of 17 at 2.4 eV. For light polarised across c, the ε₂ of the transitions between bands is already over 1 at 0.3 eV, the lowest energy that is looked at, so no onset is given. A clear window, in which it stays under 1 just above the plasmon, is looked for only where the plasmon lies under 5 eV.", "At 633 nm, by axis, ε is −1.2 + 9.6i across c and 10 + 12i along c. Depending on the polarisation, it reflects 44% across c and 39% along c, a contrast of 5 points.", "Between 0.5 and 5 eV, a small sphere of it in water absorbs with its most prominent peak at 1.91 eV, where its cross-section for each volume is 17 μm² per μm³ and ε is −2.5 + 9.5i for the polarisation that absorbs most. By 5 eV that cross-section has risen further, to 118. The sphere's plasmon needs ε₁ near −3.5 and a small ε₂.", "From 2.36 eV to 2.99 eV, ε₁ is negative for one polarisation and positive for another, and that is the widest of several such stretches. But to count as hyperbolic it has to be larger in size than ε₂ in both, and no such range is 0.05 eV wide. Within that stretch it comes nearest at 2.54 eV, where ε is −1.9 + 14i across c and 2.3 + 17i along c."]}, "run_times": {"this_property": ["r²SCAN single point with independent-particle optics (10 atoms, 256 k-points, 128-point k-mesh for the optics, 154 bands, k·p interpolation between the k-points): 1.9 min on 4 vCPUs (AMD EPYC)."]}}